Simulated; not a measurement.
{"formula": "Sr2Rh3Bi4", "space_group": "Fmmm", "property": "plasma frequency and Fermi velocity", "method": {"name": "r²SCAN+rVV10", "program": "The DFT code and BoltzTraP2 26.3.1", "known_error": "In our tests on 28 metals, its plasma frequencies missed the measured ones by 13% in the median and were mostly too high, most of all in the magnets Fe and FeSn, at 1.7 and 2.6 times the measured."}, "notes": ["BoltzTraP2 interpolated the bands from 440 irreducible k-points. The sums over the Fermi surface are at 300 K, without spin–orbit coupling. The plasma frequency is Drude's, unscreened. All electrons are taken to have one mean free path λ, which isn't calculated. Correlations that make electrons heavier are left out.", "These are the figures of the magnetic order that is given, and can change much with that order.", "The remaining notes are on the crystal's structure and ground state.", "The magnetic orders were compared without spin–orbit coupling, which is strong on Rh, and can change which is lowest."], "caution": "The crystal's structure or ground state is in some doubt; see the notes after the results.", "structure": {"cell": {"a": 6.037, "b": 10.732, "c": 14.04}, "sites": [["Sr", "8i", 0, 0, 0.3757], ["Rh", "4a", 0, 0, 0], ["Rh", "8e", 0.25, 0.25, 0], ["Bi", "16m", 0, 0.1616, 0.1474]], "relaxed_in": "r²SCAN+rVV10", "starting_structure": "a calculated one from the Alexandria database"}, "values": {"plasma_frequency_eV": 2.15, "rms_fermi_velocity_1e5_m_per_s": 3.4, "resistivity_times_mean_free_path_1e-16_ohm_m2": 39.2, "lowest_plasma_frequency_eV": 1.6, "highest_plasma_frequency_eV": 2.56, "resistivity_times_mean_free_path_along_best_axis_1e-16_ohm_m2": 26.9, "resistivity_times_mean_free_path_along_worst_axis_1e-16_ohm_m2": 66.4, "spin_polarisation_of_current_percent": 40}, "ground_state": {"method": "r²SCAN+rVV10", "program": "dft", "energy_above_hull_meV_per_atom": 51, "magnetic_order": "ferromagnetic", "kind_of_order_is_decided_in_this_method": false}, "notes_on_the_results": {"notes": ["The plasma frequency is 2.56 eV along c, 2.17 along b and 1.60 along a, with a root mean square of 2.15.", "The resistivity times λ is 26.9 × 10⁻¹⁶ Ω m² along c, 41.3 along b and 66.4 along a, with a harmonic mean of 39.2.", "The mean plasma frequency is 1.79 eV for the majority spin and 1.18 eV for the minority spin, which add in squares. In these sums the two spins have 0.26 and 0.13 states per eV and atom, with root-mean-square velocities of 3.49 and 3.21 × 10⁵ m/s. With one relaxation time, the current's spin polarisation is 40%, in favour of the majority spin.", "The remaining notes are on the crystal's structure and ground state.", "The magnetic order is undecided, since the lowest states are too close to rank with confidence. DFT often gives a metal weak moments that the real one lacks, so this one's may not be real."]}, "run_times": {"this_property": ["r²SCAN+rVV10 single point with band energies, 5 runs (9 atoms, 480 k-points, spin-polarised): from 27 s (bands at 77 k-points) to 60 s (bands at 320 k-points) on 16 vCPUs, summing to 3.5 min.", "BoltzTraP2, band interpolation and Boltzmann transport, 3 runs (9 atoms): from 3 s (11 bands, 77 irreducible k-points) to 4 s (12 bands, 440 irreducible k-points) on 4 vCPUs (AMD EPYC), summing to 11 s.", "Together these used 57 vCPU-minutes."]}}